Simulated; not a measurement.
{"formula": "Ca3ZnGa3Ge2", "space_group": "P-62m", "property": "relaxed structure and formation energy", "method": {"name": "r²SCAN", "program": "dft", "known_error": "On alloys and other crystals with few anions or none in our tests, it missed measured formation enthalpies by 0.05 eV per atom and volumes by 1.5% on average. Its competing phases and elements may have used any of our builds. Put on one zero, their energies agreed within 0.13 meV per atom in nine of ten, but about one magnetic run in fifty ended in another state."}, "notes": ["A learned potential took the relaxation's first steps, and DFT finished it. No distortion of lower symmetry was looked for, except any that an order of spins or orbitals brings, so the crystal may be unstable against one.", "The hull is built from a list of measured and predicted phases of these elements, in the same method. Most of those were relaxed by a learned potential and then loosely by DFT, which in a few left the potential's cell as it was.", "The states at the Fermi level are averaged over about 0.1 eV.", "Our list of phases has no other structure of this formula, so none was compared."], "structure": {"cell": {"a": 7.064, "c": 4.324}, "sites": [["Ca", "3f", 0.4167, 0, 0], ["Zn", "1a", 0, 0, 0], ["Ga", "3g", 0.7562, 0, 0.5], ["Ge", "2d", "1/3", "2/3", 0.5]], "relaxed_in": "r²SCAN", "before_relaxation": {"source": "a calculated one from the Alexandria database", "space_group": "P-62m", "cell": {"a": 7.127, "c": 4.371}, "sites": [["Ca", "3f", 0.4185, 0, 0], ["Zn", "1a", 0, 0, 0], ["Ga", "3g", 0.7551, 0, 0.5], ["Ge", "2d", "1/3", "2/3", 0.5]]}}, "values": {"formation_energy_eV_per_atom": -0.539, "energy_above_hull_meV_per_atom": 76, "cohesive_energy_eV_per_atom": 3.21, "band_gap_eV": 0.0, "states_at_fermi_level_per_eV_per_atom": 0.28, "unenhanced_sommerfeld_coefficient_mJ_per_K2_per_mol_of_atoms": 0.66, "density_g_per_cm3": 4.8, "volume_Å3_per_atom": 20.76, "magnetic_order": "none", "dimensions_of_bonding": 3, "is_polar": false, "nearest_neighbours_Å": {"Ga–Ge": 2.73, "Zn–Ga": 2.76, "Ca–Zn": 2.94}, "neighbours": {"Ca": "1 Zn at 2.94 Å, 4 Ge at 3.03 Å, 6 Ga (2 at 3.23 and 4 at 3.35 Å) and 4 Ca at 3.68 Å", "Zn": "6 Ga at 2.76 Å and 3 Ca at 2.94 Å", "Ga": "2 Ge at 2.73 Å, 2 Zn at 2.76 Å, 2 Ga at 2.98 Å and 6 Ca (2 at 3.23 and 4 at 3.35 Å)", "Ge": "3 Ga at 2.73 Å and 6 Ca at 3.03 Å"}, "lowest_mixture_of_other_formulas": [{"formula": "CaGa2", "space_group": "P6_3/mmc", "share_of_atoms": 0.333, "formation_energy_eV_per_atom": -0.601, "structure_is_from": "the Materials Project"}, {"formula": "CaGaGe", "space_group": "P6_3/mmc", "share_of_atoms": 0.333, "formation_energy_eV_per_atom": -0.619, "structure_is_from": "the Materials Project"}, {"formula": "CaZnGe", "space_group": "P6_3/mmc", "share_of_atoms": 0.333, "formation_energy_eV_per_atom": -0.624, "structure_is_from": "the Materials Project"}], "energy_above_that_mixture_meV_per_atom": 76}, "notes_on_the_results": {"notes": ["The formation energy is relative to fcc Ca, hcp Zn, α-Ga and diamond Ge.", "No moments survive from a start with parallel spins."]}, "run_times": {"relaxation_and_ground_state": ["The learned potential PET-MAD, first guess at the structure, which DFT may not use (9 atoms): 17 s on 4 vCPUs (AMD EPYC).", "r²SCAN single point, 4 runs (9 atoms): from 9 s (200 k-points, light settings) to 21 s (96 k-points, spin-polarised) on 4 vCPUs (AMD EPYC), summing to 58 s.", "r²SCAN relaxation (9 atoms, 243 k-points, 4 steps): 22 s on 4 vCPUs (AMD EPYC).", "r²SCAN relaxation (9 atoms, 588 k-points, 5 steps): 15 s on 16 vCPUs (AMD EPYC).", "r²SCAN single point with band energies (9 atoms, 324 k-points, bands at 130 k-points): 17 s on 16 vCPUs (AMD EPYC).", "Together these used 15 vCPU-minutes."]}}